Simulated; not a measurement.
{"formula": "Ag4TiS4", "space_group": "I-42m", "property": "electronic permittivity and Born charges", "method": {"name": "HSE06 perturbation theory, with the ions held, on the structure from r²SCAN", "program": "dft", "known_error": "In our tests of HSE06 on 19 crystals without moments, the electronic permittivity was typically 2% from the measured one, and at worst 35% too low."}, "notes": ["The indices and the reflectance, at normal incidence, hold well below the gap and above the vibrations, and the polarisability is by Clausius and Mossotti's relation. A single permittivity is a mean over directions, and the single index and the reflectance follow from the mean electronic permittivity. The principal indices are listed lowest first, and the birefringence is their spread.", "Tensors have x along a and y in the plane of a and b, and a Born tensor is that of the atom at its site's listed position, with a row for each direction of the field. An element's sites are numbered in the structure's order.", "The remaining notes are on the crystal's structure and ground state.", "r²SCAN puts Cu's and Ag's filled d levels too high, so such a compound's gap is typically 0.6 to 1.1 eV too narrow, and can close."], "caution": "Some of these results are doubtful; see the notes after them.", "values": {"electronic_permittivity": 6.33, "refractive_index": 2.52, "principal_refractive_indices": [2.447, 2.55, 2.55], "birefringence": 0.104, "reflectance_below_the_gap": 0.186, "electronic_polarisability_Å3_per_formula_unit": 29.9, "electronic_permittivity_tensor": [[6.5, 0, 0], [0, 6.5, 0], [0, 0, 5.99]], "born_charges_e": [{"site": "Ag1", "mean": 0.6, "tensor": [[0.65, 0, 0], [0, 0.51, 0], [0, 0, 0.65]]}, {"site": "Ag2", "mean": 1.1, "tensor": [[1.06, -0.2, 0], [-0.2, 1.06, 0], [0, 0, 1.18]]}, {"site": "Ti", "mean": 2.99, "tensor": [[3.1, 0, 0], [0, 3.1, 0], [0, 0, 2.77]]}, {"site": "S", "mean": -1.6, "tensor": [[-1.6, -0.67, -0.76], [-0.67, -1.6, -0.76], [-0.63, -0.63, -1.61]]}]}, "structure": {"cell": {"a": 6.045, "c": 10.713}, "sites": [["Ag", "4c", 0, 0.5, 0], ["Ag", "4e", 0, 0, 0.2984], ["Ti", "2a", 0, 0, 0], ["S", "8i", 0.2179, 0.2179, 0.1268]], "relaxed_in": "r²SCAN", "starting_structure": "a calculated one, made by putting other elements into a structure from the Materials Project or the Crystallography Open Database and relaxing it with the learned potential PET-OMat"}, "ground_state": {"method": "r²SCAN", "program": "dft", "energy_above_hull_meV_per_atom": 7, "magnetic_order": "none"}, "notes_on_the_results": {"notes": ["Where the gap without exact exchange is narrow or closed, as it is here, HSE06's electronic permittivity can be far off.", "The structure's stability wasn't tested in HSE06. In r²SCAN a vibration at Γ is imaginary, at 21i cm⁻¹."]}, "run_times": {"this_property": ["HSE06 single point (9 atoms, 3×3×3 k-mesh): 22 s on 16 vCPUs (Intel Xeon).", "HSE06 DFPT permittivity and Born charges with their ground state (9 atoms, 3×3×3 k-mesh, further k-points of its own for the field's response): 2.7 min on 16 vCPUs (Intel Xeon).", "Together these used 49 vCPU-minutes."]}}